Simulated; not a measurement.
{"molecule": "S(OH)(OtBu)", "what": "The cross section and rate for the ionisation of (tert-butoxo)(hydroxo)sulfur by electrons, with its polarisability, in the gas", "formula": "C4H10O2S", "ligands": {"OH": "hydroxo", "OtBu": "tert-butoxo"}, "about": "Each species is calculated as one molecule in vacuum, in its lowest form found. Molecules are chosen to fill series, and some have never been made.", "series": ["The ions of M(OH)(OtBu), in the gas", "The ions of S(OH)X, in the gas", "The ions of S(OH)₂₋ₙ(OtBu)ₙ, in the gas"], "method": {"structure": "The lowest form found of the neutral, a singlet, from starts that the learned potential OrbMol-v2 proposed. It was relaxed in ωB97X-D3(BJ), in PySCF.", "cross_section": "The binary-encounter-Bethe (BEB) model of Kim and Rudd (Phys. Rev. A 50, 3954), a formula with no fitted constant, on the binding and kinetic energies of Hartree–Fock orbitals from PySCF 2.15.1. Those are in def2-TZVP. The level with the largest share (96%) of the orbital that ωB97X-D3(BJ)'s ion lacks is moved to ωB97M-V's vertical ionisation energy, as is any that lies above that, and the others keep Hartree–Fock's energies, which are often too deep. The rates depend strongly on those levels, so they're rougher than the peak. It's the total over all the ions that a collision gives, but leaves out excitation followed by autoionisation. Orbitals of like energies are listed together. Atoms beyond Ne have that basis uncontracted, and SBKJC core potentials, after Huo and Kim (Chem. Phys. Lett. 319, 576). Ionisation from those cores is left out.", "on_G₀W₀'s_levels": "The same sum, on ωB97X-D3(BJ)'s orbitals in that basis, with their binding energies from PySCF's G₀W₀ (density-fitted, by analytic continuation), and with no level moved. Each estimates a band of the photoelectron spectrum, without spin–orbit coupling, though beyond about 20 eV a real band often breaks up into satellites. Levels that DFT puts deeper than 40 eV only keep DFT's energies, and are marked so. A level's make-up is Löwdin's, in the free atoms' orbitals.", "dipole_and_polarisability": "ωB97M-V without its VV10 term, in PySCF, with all electrons in x2c-TZVPPall and diffuse functions. The polarisability is the electronic part alone, from the dipole in small static fields."}, "checks_against_measurements": ["On 13 measured peak cross sections of main-group molecules (etchants, CO2 and halides of Si, Ga, Ge and Sn), BEB on Hartree–Fock's levels is off by a mean of 1.54 Å² (20.6%), and it misses the limits that were set beforehand (20% in values, 50% in their differences, and 85% of those with the right sign). Its mean signed error is -9.8%, and its largest is 3.71 Å². Its differences between related molecules are 38% off, and 10 of the 11 that are clearly not zero have the right sign. On those 13, BEB on G₀W₀'s levels is off by 22.7%, and misses the limits too. On 7 more (alcohols, oxides of nitrogen and C2H2), which are too few to judge, the two are off by 12.5% and 20.6%, or 16.1% and 19.5% with a rough value for SiMe4.", "The rates, and the cross sections away from the peak, aren't checked.", "On 240 measured photoelectron bands up to 20 eV, of 50 small closed-shell molecules with no metal (matched in order), G₀W₀ is off by a mean of 0.24 eV (1.6%) and at most 1.0 eV, which passes the limit of 3% that was set beforehand. On 58 measured first bands of closed shells, many with heavy atoms, G₀W₀ is off by a mean of 0.15 eV (1.3%) and at most 0.5 eV, which passes the limit of 3% that was set beforehand. Radicals' aren't checked.", "On 16 measured polarisabilities (of hydrides, halides, three metallocenes and OsO4), ωB97M-V is off by a mean of 0.31 Å³ (3.6%), which passes the limit of 6% that was set beforehand, as do its trends. It had no case like this one, so this counts as unchecked."], "vertical_ionisation_energy_eV": {"ωB97M-V": 8.61, "PBE0-D3(BJ)": 8.45, "r²SCAN-D4": 8.31, "B2GP-PLYP-D3(BJ)": 8.52, "CCSD(T)": 8.66}, "Hartree–Fock_orbitals_[binding_eV,kinetic_eV,electrons]": [[9.3, 31.4, 2, "moved to the ionisation energy"], [12.1, 48.6, 2], [12.5, 45.0, 2], [13.6, 38.2, 2], [13.9, 44.6, 2], [14.1, 29.1, 2], [14.3, 36.8, 2], [14.8, 34.6, 4], [15.9, 33.1, 2], [16.1, 37.5, 2], [17.3, 39.5, 4], [17.6, 38.9, 2], [19.0, 43.6, 2], [20.9, 42.8, 2], [24.6, 35.8, 2], [25.7, 34.9, 4], [29.5, 38.1, 2], [37.0, 71.2, 2], [38.4, 61.3, 2], [305.8, 435.9, 8], [560.3, 794.5, 4]], "BEB_cross_section_Å²": {"10 eV": 0.27, "12 eV": 0.654, "15 eV": 1.72, "20 eV": 4.98, "30 eV": 10.3, "50 eV": 15.2, "70 eV": 16.5, "100 eV": 16.3, "200 eV": 13.2, "500 eV": 7.89, "1000 eV": 4.81}, "its_peak": {"eV": 80, "Å²": 16.6}, "BEB_rate_coefficient_for_Maxwellian_electrons_m³_per_s": {"kT = 2 eV": {"value": 3.9e-16, "with_the_methods'_highest_and_lowest_ionisation_energies": [3.8e-16, 4.6e-16]}, "kT = 3 eV": {"value": 2.9e-15, "with_the_methods'_highest_and_lowest_ionisation_energies": [2.8e-15, 3.1e-15]}, "kT = 5 eV": {"value": 1.9e-14, "with_the_methods'_highest_and_lowest_ionisation_energies": [1.9e-14, 2e-14]}, "kT = 10 eV": {"value": 1e-13, "with_the_methods'_highest_and_lowest_ionisation_energies": [1e-13, 1.1e-13]}}, "on_G₀W₀'s_levels": {"G₀W₀_levels_[binding_eV,kinetic_eV,electrons,make-up]": [[8.8, 33.8, 2, "77% S 3p"], [10.9, 55.8, 2, "58% O 2p, 26% C 2p"], [11.4, 51.9, 2, "49% O 2p, 31% C 2p"], [12.6, 41.3, 4, "47% C 2p, 26% O 2p"], [13.2, 39.5, 2, "38% C 2p, 28% O 2p"], [13.3, 29.6, 2, "56% C 2p, 41% H 1s"], [13.9, 34.1, 4, "46% C 2p, 29% H 1s"], [14.7, 40.0, 2, "40% O 2p, 28% C 2p"], [14.8, 35.3, 2, "45% C 2p, 22% O 2p"], [15.9, 36.1, 6, "40% C 2p, 27% O 2p"], [17.3, 41.3, 2, "31% C 2p, 27% O 2p"], [19.0, 44.6, 2, "40% O 2p"], [21.9, 37.5, 2, "29% S 3s, 23% O 2p"], [22.7, 35.9, 4, "41% C 2s, 28% H 1s"], [25.6, 39.0, 2, "54% C 2s"], [31.5, 71.4, 2, "69% O 2s"], [32.7, 59.8, 2, "60% O 2s"], [279.8, 435.5, 8, "99% C 1s", "DFT's"], [523.8, 793.8, 4, "100% O 1s", "DFT's"]], "BEB_cross_section_Å²": {"10 eV": 0.222, "12 eV": 0.701, "15 eV": 2.29, "20 eV": 6.28, "30 eV": 12.3, "50 eV": 17.5, "70 eV": 18.7, "100 eV": 18.4, "200 eV": 14.8, "500 eV": 8.73, "1000 eV": 5.31}, "its_peak": {"eV": 77, "Å²": 18.8}, "BEB_rate_coefficient_for_Maxwellian_electrons_m³_per_s": {"kT = 2 eV": 4.4e-16, "kT = 3 eV": 3.4e-15, "kT = 5 eV": 2.3e-14, "kT = 10 eV": 1.2e-13}, "agreement": "Its first level, at 8.75 eV, is 2% above ωB97M-V's vertical ionisation energy. Its peak is 13% above that on Hartree–Fock's levels, and its rate at kT = 3 eV is 20% above theirs."}, "in_ωB97M-V": {"dipole_moment_D": 1.12, "mean_polarisability_Å³": 12.1}, "atoms_in_ωB97X-D3(BJ)_Å": "S 0.000 0.000 0.000; O -0.389 -1.531 -0.460; H -1.156 -1.815 0.058; C -0.278 0.181 -3.085; C -0.602 1.379 -2.198; C -1.833 2.125 -2.704; C 0.595 2.316 -2.061; O -1.012 0.927 -0.858; H 0.588 -0.376 -2.698; H -1.135 -0.506 -3.139; H -0.038 0.529 -4.102; H -2.696 1.446 -2.761; H -1.643 2.537 -3.707; H -2.085 2.954 -2.025; H 0.347 3.161 -1.400; H 0.879 2.715 -3.047; H 1.462 1.782 -1.645", "run_times": ["ωB97X-D3(BJ) relaxations of a neutral species, with its vibrations, and its single points in four functionals and with spin–orbit coupling, and its ions at that structure, its Hartree–Fock orbitals and its dipole in small fields, in PySCF (17 atoms): 627 s on 8 vCPUs (AMD EPYC).", "ωB97X-D3(BJ) single points of a neutral and its cation, with the neutral's Hartree–Fock orbitals and G0W0 levels, in PySCF (17 atoms): 66 s on 8 vCPUs (Intel Xeon)."]}